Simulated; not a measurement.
{"molecule": "Ge(O)H", "what": "The cross section and rate for the ionisation of hydridooxogermanium by electrons, with its polarisability, in the gas", "formula": "HGeO", "about": "Each species is calculated as one molecule in vacuum, in its lowest form found. Molecules are chosen to fill series, and some have never been made.", "series": ["The ions of M(O)H, in the gas", "The ions of Ge(O)X, in the gas", "The ions of Ge(O)Hₙ, in the gas"], "method": {"structure": "The lowest form found of the neutral, a doublet, from starts that the learned potential OrbMol-v2 proposed. It was relaxed in ωB97X-D3(BJ), in PySCF.", "cross_section": "The binary-encounter-Bethe (BEB) model of Kim and Rudd (Phys. Rev. A 50, 3954), a formula with no fitted constant, on the binding and kinetic energies of Hartree–Fock orbitals from PySCF 2.15.1. Those are in def2-TZVP. The level with the largest share (48%) of the orbital that ωB97X-D3(BJ)'s ion lacks is moved to ωB97M-V's vertical ionisation energy, as is any that lies above that, and the others keep Hartree–Fock's energies, which are often too deep. The rates depend strongly on those levels, so they're rougher than the peak. It's the total over all the ions that a collision gives, but leaves out excitation followed by autoionisation. Orbitals of like energies are listed together. Atoms beyond Ne have that basis uncontracted, and SBKJC core potentials, after Huo and Kim (Chem. Phys. Lett. 319, 576). Ionisation from those cores is left out.", "on_G₀W₀'s_levels": "The same sum, on ωB97X-D3(BJ)'s orbitals in that basis, with their binding energies from PySCF's G₀W₀ (density-fitted, by analytic continuation), and with no level moved. Each estimates a band of the photoelectron spectrum, without spin–orbit coupling, though beyond about 20 eV a real band often breaks up into satellites. Levels that DFT puts deeper than 40 eV only keep DFT's energies, and are marked so. A level's make-up is Löwdin's, in the free atoms' orbitals. Each spin has levels of its own, which only roughly stand for the ion's multiplets.", "dipole_and_polarisability": "ωB97M-V without its VV10 term, in PySCF, with all electrons in x2c-TZVPPall and diffuse functions. The polarisability is the electronic part alone, from the dipole in small static fields."}, "checks_against_measurements": ["On 13 measured peak cross sections of main-group molecules (etchants, CO2 and halides of Si, Ga, Ge and Sn), BEB on Hartree–Fock's levels is off by a mean of 1.54 Å² (20.6%), and it misses the limits that were set beforehand (20% in values, 50% in their differences, and 85% of those with the right sign). Its mean signed error is -9.8%, and its largest is 3.71 Å². Its differences between related molecules are 38% off, and 10 of the 11 that are clearly not zero have the right sign. On those 13, BEB on G₀W₀'s levels is off by 22.7%, and misses the limits too. On 7 more (alcohols, oxides of nitrogen and C2H2), which are too few to judge, the two are off by 12.5% and 20.6%, or 16.1% and 19.5% with a rough value for SiMe4.", "The rates, and the cross sections away from the peak, aren't checked.", "On 240 measured photoelectron bands up to 20 eV, of 50 small closed-shell molecules with no metal (matched in order), G₀W₀ is off by a mean of 0.24 eV (1.6%) and at most 1.0 eV, which passes the limit of 3% that was set beforehand. On 58 measured first bands of closed shells, many with heavy atoms, G₀W₀ is off by a mean of 0.15 eV (1.3%) and at most 0.5 eV, which passes the limit of 3% that was set beforehand. Radicals' aren't checked.", "On 16 measured polarisabilities (of hydrides, halides, three metallocenes and OsO4), ωB97M-V is off by a mean of 0.31 Å³ (3.6%), which passes the limit of 6% that was set beforehand, as do its trends. It had no case like this one, so this counts as unchecked."], "doubts": ["Some of these results are doubtful; see the notes after them."], "vertical_ionisation_energy_eV": {"ωB97M-V": 9.84, "PBE0-D3(BJ)": 9.85, "r²SCAN-D4": 9.89, "B2GP-PLYP-D3(BJ)": 10.06, "CCSD(T)": 9.74}, "Hartree–Fock_orbitals_[binding_eV,kinetic_eV,electrons]": [[9.7, 17.5, 2, "moved to the ionisation energy"], [13.6, 52.9, 1], [13.8, 37.9, 1], [14.9, 41.8, 1], [15.1, 59.0, 1], [17.6, 56.4, 1], [18.3, 31.2, 1], [19.3, 36.5, 1], [33.1, 71.1, 1], [36.9, 78.5, 1], [560.5, 794.6, 2]], "BEB_cross_section_Å²": {"10 eV": 0.0288, "12 eV": 0.413, "15 eV": 0.993, "20 eV": 2.09, "30 eV": 3.62, "50 eV": 4.73, "70 eV": 4.92, "100 eV": 4.74, "200 eV": 3.72, "500 eV": 2.18, "1000 eV": 1.32}, "its_peak": {"eV": 70, "Å²": 4.92}, "BEB_rate_coefficient_for_Maxwellian_electrons_m³_per_s": {"kT = 2 eV": {"value": 1.8e-16, "with_the_methods'_highest_and_lowest_ionisation_energies": [1.6e-16, 2e-16]}, "kT = 3 eV": {"value": 1.4e-15, "with_the_methods'_highest_and_lowest_ionisation_energies": [1.2e-15, 1.4e-15]}, "kT = 5 eV": {"value": 7.9e-15, "with_the_methods'_highest_and_lowest_ionisation_energies": [7.5e-15, 8.1e-15]}, "kT = 10 eV": {"value": 3.8e-14, "with_the_methods'_highest_and_lowest_ionisation_energies": [3.6e-14, 3.8e-14]}}, "on_G₀W₀'s_levels": {"G₀W₀_levels_[binding_eV,kinetic_eV,electrons,make-up]": [[9.9, 28.9, 1, "32% Ge 4p, 26% O 2p"], [10.8, 42.1, 1, "66% O 2p, 25% Ge 4p"], [11.3, 50.0, 1, "81% O 2p"], [11.8, 52.9, 2, "82% O 2p"], [12.3, 43.2, 1, "58% O 2p, 20% H 1s"], [13.4, 44.8, 1, "61% O 2p"], [16.6, 22.4, 1, "46% Ge 4s, 23% H 1s"], [17.4, 20.7, 1, "48% Ge 4s, 25% H 1s"], [27.8, 71.8, 1, "77% O 2s"], [28.8, 74.3, 1, "79% O 2s"], [522.7, 793.9, 2, "100% O 1s", "DFT's"]], "BEB_cross_section_Å²": {"10 eV": 0.00767, "12 eV": 0.25, "15 eV": 1.05, "20 eV": 2.34, "30 eV": 4.06, "50 eV": 5.38, "70 eV": 5.63, "100 eV": 5.44, "200 eV": 4.29, "500 eV": 2.51, "1000 eV": 1.52}, "its_peak": {"eV": 71, "Å²": 5.63}, "BEB_rate_coefficient_for_Maxwellian_electrons_m³_per_s": {"kT = 2 eV": 1.6e-16, "kT = 3 eV": 1.3e-15, "kT = 5 eV": 8.4e-15, "kT = 10 eV": 4.2e-14}, "agreement": "Its first level, at 9.89 eV, is within 1% of ωB97M-V's vertical ionisation energy. Its peak is 14% above that on Hartree–Fock's levels, and its rate at kT = 3 eV is 3% below theirs."}, "in_ωB97M-V": {"dipole_moment_D": 3.48, "mean_polarisability_Å³": 5.62}, "atoms_in_ωB97X-D3(BJ)_Å": "Ge 0.000 0.000 0.000; O -0.195 0.859 1.392; H 1.523 -0.214 -0.406", "notes_on_the_results": {"doubts": ["In ωB97M-V, Ge(O)H⁺ at the neutral's structure is a mixture of spins (⟨S²⟩ is 0.36, against 0.00 for a pure singlet), and no energy is corrected for that."]}, "run_times": ["ωB97X-D3(BJ) relaxations of a neutral species, with its vibrations, and its single points in four functionals and with spin–orbit coupling, and its ions at that structure, its Hartree–Fock orbitals and its dipole in small fields, in PySCF (3 atoms): 108 s on 4 vCPUs (Intel Xeon).", "ωB97X-D3(BJ) single points of a neutral and its cation, with the neutral's Hartree–Fock orbitals and G0W0 levels, in PySCF (3 atoms): 26 s on 4 vCPUs (Intel Xeon)."]}